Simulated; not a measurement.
{"formula": "Na4Mn3NbS8", "space_group": "R-3m", "property": "band gap", "method": {"name": "HSE06, without phonons or spin–orbit coupling", "program": "dft", "known_error": "In our tests HSE06 and r²SCAN disagreed on which magnets are half-metals, as on Co₂MnSi and Co₂FeSi, and we have no test of one spin's gap against measurement."}, "notes": ["HSE06 exaggerates a metal's splitting of the spins, and can make a half-metal of one that really has no such gap, or no moments.", "The calculation keeps the crystal's symmetry, so it could miss a gap that needs orbitals or charges to order, or atoms to pair.", "Spin–orbit coupling, which is left out, can open a gap in a partly filled 4d or 5d shell.", "The remaining notes are on the crystal's structure and ground state.", "Without a U, r²SCAN can turn an insulating sulfide or selenide with moments into a metal, as r²SCAN did GaV₄S₈ in our tests, though most such metals had no gap in HSE06 either.", "r²SCAN can give a metal moments that are too large, or that the real one lacks, and can choose the wrong order."], "caution": "The crystal's structure or ground state is in some doubt; see the notes after the results.", "values": {"band_gap_eV": 0.0, "gap_of_one_spin_eV": 1.97}, "structure": {"cell": {"a": 7.377, "c": 19.46}, "sites": [["Na", "3a", 0, 0, 0], ["Na", "9e", 0.5, 0, 0], ["Mn", "9d", 0.5, 0, 0.5], ["Nb", "3b", 0, 0, 0.5], ["S", "6c", 0, 0, 0.2316], ["S", "18h", 0.1613, 0.8387, 0.5716]], "relaxed_in": "r²SCAN", "starting_structure": "a calculated one from the Alexandria database"}, "ground_state": {"method": "r²SCAN", "program": "dft", "energy_above_hull_meV_per_atom": 29, "band_gap_eV": 0.0, "magnetic_order": "ferromagnetic", "kind_of_order_is_decided_in_this_method": false}, "notes_on_the_results": {"notes": ["It is a half-metal in HSE06: the minority spin has a gap of 1.97 eV, with the Fermi level about 0.9 eV above the gap's lower edge.", "In r²SCAN it is a half-metal too.", "The remaining notes are on the crystal's structure and ground state.", "The magnetic order is undecided, since the lowest states are too close to rank with confidence.", "The Nb ions lie on a symmetry axis and, by a rough count from the net moment, may have their d level partly filled, and no run started from a Jahn–Teller distortion that alternates from ion to ion. So r²SCAN could have missed a gap that needs such a distortion, or an order of the orbitals or charges."]}, "run_times": {"this_property": ["HSE06 single point with band energies (16 atoms, 4×4×4 k-mesh, bands at 7 k-points, spin-polarised): 3.6 min on 16 vCPUs (Intel Xeon).", "HSE06 single point with band energies (16 atoms, 4×4×4 k-mesh, bands at 7 k-points, spin-polarised): 94 s on 32 vCPUs (Intel Xeon).", "PBEsol+U single point, 6 runs (16 atoms, 2×2×2 k-mesh, spin-polarised): 8 to 15 s each on 4 vCPUs (Intel Xeon), summing to 74 s.", "PBEsol+U search for the lowest filling of the orbitals (16 atoms, 2×2×2 k-mesh, spin-polarised, light settings): 2.4 min on 4 vCPUs (Intel Xeon).", "Together these used 2.0 vCPU-hours."]}}